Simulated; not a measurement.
{"formula": "K4UO2(PO4)2", "space_group": "P4_2/nmc", "property": "refractive index and optical absorption", "method": {"name": "r²SCAN by independent particles, moved to HSE06's gap, without excitons, local fields, phonons or spin–orbit coupling", "program": "dft", "known_error": "In our tests on 54 crystals with direct gaps over 1.2 eV, it missed the refractive index measured below the gap by 3% on average, while Abbe numbers were about a quarter too high, and absorption near the edge was often only half the measured."}, "notes": ["The onsets share the error of HSE06's gap.", "The remaining notes are on the crystal's structure and ground state.", "Where empty 5f levels set the gap, that in r²SCAN can be far narrower than a hybrid functional's, and we haven't tested it against measurement.", "With spin–orbit coupling a gap in r²SCAN is usually too narrow, so it needn't be nearer the real one than the gap without."], "caution": "Some of these results are doubtful; see the notes after them.", "values": {"refractive_index_at_long_wavelengths": 1.62, "electronic_permittivity": 2.63, "refractive_index_at_589_nm": 1.64, "refractive_index_at_589_nm_by_polarisation": {"across c": 1.63, "along c": 1.67}, "birefringence_at_long_wavelengths": 0.043, "birefringence_at_589_nm": 0.036, "abbe_number": 40, "onset_of_direct_absorption_at_1_per_μm_eV": 4.36, "onset_above_band_gap_eV": 0.22, "onset_of_direct_absorption_at_10_per_μm_eV": 4.74, "direct_absorption_at_589_nm_per_μm": 0, "efficiency_of_an_ideal_solar_cell_0.5_μm_thick_by_direct_absorption_percent": 0.0}, "structure": {"origin_choice": 2, "cell": {"a": 6.901, "c": 11.843}, "sites": [["K", "8g", 0.25, 0.0024, 0.5784], ["U", "2a", 0.75, 0.25, 0.75], ["P", "4d", 0.25, 0.25, 0.331], ["O", "4c", 0.75, 0.25, 0.5961], ["O", "8g", 0.25, 0.0664, 0.902], ["O", "8g", 0.25, 0.075, 0.2457]], "relaxed_in": "r²SCAN", "starting_structure": "a calculated one from the Materials Project"}, "ground_state": {"method": "r²SCAN", "program": "dft", "energy_above_hull_meV_per_atom": 0, "magnetic_order": "none"}, "notes_on_the_results": {"notes": ["Every transition is moved up by 1.72 eV, which makes the least direct gap 4.15 eV, as in HSE06. That is also its band gap, to within 0.02 eV.", "The transition across r²SCAN's least direct gap, at Γ, is forbidden or nearly so: its Kane energy 2|p|²/m is under 0.01 eV. No transition at that point up to 3.0 eV higher has a mean Kane energy of 1 eV.", "Some polarisation reaches 1 per μm at 4.33 eV, and at 4.48 eV all of them do, a spread of 0.15 eV. By axis, it is first reached at 4.33 eV across c and 4.48 eV along c. In between, the strongest absorption falls back to 1.7 per μm, at 4.46 eV.", "Up to 11 eV, the mean ε₂, smoothed, has 7 peaks, of which the lowest in energy and the most prominent are 1.5 at 5.0 eV, 0.95 at 6.5 eV, 1.4 at 8.4 eV and 1.4 at 9.4 eV.", "With an empty 5f shell, the real absorption can begin far under HSE06's gap. UO₃'s begins about 1 eV under it (Wei et al., Chem. Sci. 16, 6744, 2025), and uranyl salts absorb from 2.5 eV (Skrodzki et al., Sci. Rep. 8, 11629, 2018), though our HSE06 gives UO₂F₂ a gap of 5.0 eV. If p, d or f levels of uranium form a band edge, spin–orbit coupling mixes them, which can brighten a weak or forbidden transition, though not one that parity forbids, and can shrink the spread between polarisations. r²SCAN misplaces the f levels of uranium, so the transitions from or to them are unreliable.", "Spin–orbit coupling, which is left out, narrows the least direct gap by 0.18 eV, and may move the onsets by as much.", "A uranyl group also absorbs light from about 2.5 eV (Skrodzki et al., 2018, Sci. Rep. 8, 11629), by an excitation within the group, which a band gap leaves out."]}, "run_times": {"this_property": ["HSE06 single point with band energies (34 atoms, 18 k-points, bands at 4 k-points): 3.6 min on 16 vCPUs (AMD EPYC).", "r²SCAN single point with independent-particle optics, 2 runs (34 atoms, 36 k-points): 48 s (1 k-point for the optics, 75 empty bands) and 13 min (138 empty bands) on 4 vCPUs (AMD EPYC).", "Together these used 1.8 vCPU-hours."]}}